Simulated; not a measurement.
{"material": "amorphous SiO₂/largely crystalline HfO₂ with an oxide layer of 75% Tb and 25% Ti", "family": "dipole layers between amorphous silica and largely crystalline hafnia", "design": {"dopant": "Ti", "codopant": "Tb", "share": 75}, "added_cations_1e14_per_cm2": {"Tb": 5.44, "Ti": 1.81}, "method": "Learned potentials made this structure. NEP89 quenched the two films, and PET-MAD relaxed them, and then, with every mass set to 25 u, melted the middle of the stack at 5000 K, held it at 3200 K for 4.5 ps, cooled it to 1400 K in 9 ps and then to 100 K, and relaxed it. r²SCAN in our DFT code at 500 eV (PAW, Γ point, dipole correction) then relaxed it for up to 12 steps, towards 0.12 eV/Å. Atoms tagged 0 stayed where the potentials put them, and those tagged 2 moved as one body. The undoped stacks' and crystalline oxides' values were calculated beforehand in our DFT code, with the same PAW files. A threshold shift is the vacuum step of a blank, which is the same stack with a layer of HfO₂, less this stack's. The learned potential is poor for open 4f shells, so it melted Y in place of Tb, and only the DFT relaxation tells the two apart. There Tb is trivalent, with its 4f electrons held in the core, so their levels are left out of the gap.", "check_against_measurements": "This method missed its check: for six elements, differences between mean shifts were 0.32 V off, where 0.25 was allowed and predicting no change gives 0.44. That supports a large change's direction, and not its size. The other quantities are unchecked. No measured shift was compared for Tb. Measured with Ti alone, in other stacks: about +0.25 V for 1 nm of its oxide (Maeng et al., Applied Physics Letters 96, 082905, 2010).", "limits": "There is no silicon channel, gate metal or fixed charge, and the layer was put at the interface by hand. The potentials have no explicit long-range electrostatics. PET-MAD's energies favour large dipoles more than r²SCAN's do, so it probably exaggerates differences between layers. The slab's free faces can set its gap. The melt's height is fixed by an assumed volume for each oxide, which the added thickness mostly repeats.", "note": "This is one small glass. Its step scatters from glass to glass by 0.6 to 1.2 V, depending on the layer, so only the mean of many is a prediction. A state's shares are as our DFT code divides it among the atoms, and another division would give other shares.", "caution": "Some of these results are doubtful; see the notes after them.", "zero_of_the_shifts": "The blank only adds HfO₂ to HfO₂, which should shift nothing, yet its vacuum step lies 0.26 ± 0.05 V from that of the stack with no layer, for an unknown cause. So the zero of these shifts is unsure by about that much, and those from the blank were mostly more negative than the measured ones. This layer's mean shift is negative from the blank and positive from the stack with no layer, so the calculation doesn't show which way it moves a threshold.", "threshold_shift_of_all_cells_V": {"mean": -0.257, "standard_error": 0.068, "cells": 128, "mean_from_the_stack_with_no_layer": 0.008}, "r2SCAN": {"vacuum_step_hafnia_less_silica_eV": -1.225, "slab_gap_eV": 2.933, "highest_filled_state_shares": {"O": 0.96, "Si": 0.03, "Hf": 0.01, "Ti": 0.0, "Tb": 0.01}, "lowest_empty_state_shares": {"O": 0.2, "Si": 0.0, "Hf": 0.02, "Ti": 0.76, "Tb": 0.01}, "threshold_shift_V": -0.359, "largest_force_left_eV_per_angstrom": 0.61, "dopants": {"Tb": {"effective_coordination_number": 5.42, "oxygen_bond_angstrom": 2.282, "share_of_its_oxygens_on_Si": 0.45, "share_of_its_oxygens_on_Hf": 0.61}, "Ti": {"effective_coordination_number": 4.81, "oxygen_bond_angstrom": 1.919, "share_of_its_oxygens_on_Si": 0.27, "share_of_its_oxygens_on_Hf": 0.64}}, "Si_O_Si_bridges": 40, "oxygens_on_one_Si": 16, "O_O_bonds": 0}, "structure_from_the_learned_potentials": {"cell_angstrom": [10.5, 10.5, 29.0], "elements": "O O Si O O O O Si O O O Si O O O Si O Si Si O O O O O O O Si O Si Si O O O Si O O Si O Si O Si O O O O Si O O Si O Si O O O O Si O O Si O O Si Si O O Si Si O Si Si O O O Hf O Hf O Hf Hf Hf Hf Hf O O O O O Hf O O O O O O O Hf O Hf O Hf O Hf O O Hf O Hf O Hf O O O Hf O O O O Hf O O O O O Hf O Hf Hf O O O Hf O Hf O O O O Hf O Hf O O O O Ti Tb Tb O O O O O O O O O Tb Tb Tb Tb O O O O Ti", "tags": "011101100111100111110100110110010101000001100110000011000111101100001101111222121222221211121211222122211122121111222122121211211211111122222121111111111111111111111", "positions_angstrom": [[8.967, 6.445, 8.412], [10.111, 10.098, 13.642], [1.701, 2.551, 11.595], [4.889, 6.765, 10.038], [9.405, 0.626, 8.298], [7.718, 9.036, 12.907], [8.597, 6.541, 12.611], [9.169, 3.607, 6.543], [5.308, 5.463, 5.584], [4.962, 4.822, 11.708], [8.111, 10.209, 15.562], [7.546, 7.679, 12.089], [1.098, 7.684, 11.165], [7.286, 8.563, 8.175], [1.901, 3.538, 7.825], [9.612, 0.782, 12.453], [9.058, 0.224, 11.001], [2.015, 4.343, 9.158], [9.86, 10.296, 9.631], [3.043, 9.336, 9.943], [4.008, 9.13, 7.664], [3.586, 4.701, 9.37], [6.119, 5.39, 8.017], [0.86, 5.498, 9.085], [5.086, 10.443, 11.711], [3.566, 3.998, 16.129], [3.455, 10.267, 8.66], [7.341, 4.163, 12.657], [1.754, 9.148, 10.933], [6.698, 5.622, 6.465], [3.082, 10.198, 5.502], [0.873, 10.326, 10.154], [2.336, 0.606, 7.836], [9.412, 9.369, 15.042], [7.866, 4.524, 6.118], [0.476, 1.64, 12.185], [9.377, 0.523, 6.671], [7.292, 7.122, 6.109], [1.704, 3.716, 6.222], [3.676, 7.601, 5.369], [1.979, 0.696, 6.241], [2.075, 9.72, 12.419], [6.091, 7.083, 12.42], [3.804, 6.419, 7.549], [4.608, 0.813, 9.182], [3.43, 7.032, 14.199], [5.73, 2.364, 11.308], [8.884, 2.026, 6.218], [8.414, 7.812, 9.086], [9.402, 3.874, 8.128], [4.685, 5.792, 8.74], [0.396, 0.261, 6.093], [1.399, 3.284, 10.229], [1.852, 3.798, 12.646], [2.661, 4.949, 5.659], [9.754, 5.168, 9.033], [0.123, 4.007, 5.86], [9.808, 4.93, 13.969], [5.832, 3.636, 12.324], [3.589, 6.894, 12.565], [7.718, 7.679, 10.524], [7.172, 8.71, 6.541], [8.29, 5.176, 13.462], [3.155, 1.791, 11.435], [8.358, 9.813, 6.172], [4.127, 9.036, 6.048], [3.829, 6.07, 5.966], [2.122, 2.226, 5.665], [4.847, 6.434, 11.624], [4.606, 1.18, 10.842], [5.762, 9.239, 5.875], [9.686, 8.765, 9.201], [8.878, 4.748, 17.716], [7.477, 3.181, 18.254], [4.531, 6.337, 15.16], [4.0, 9.485, 22.096], [0.499, 5.603, 23.576], [2.247, 1.648, 23.2], [1.76, 9.892, 14.322], [7.496, 4.241, 22.106], [5.772, 5.938, 19.463], [2.248, 6.9, 23.204], [9.238, 5.651, 21.625], [7.5, 8.048, 23.631], [9.236, 0.4, 21.613], [0.498, 8.046, 23.627], [4.109, 9.756, 19.82], [0.498, 4.237, 22.102], [7.411, 9.718, 19.977], [2.359, 2.053, 17.935], [4.004, 1.8, 19.842], [5.751, 8.37, 21.816], [2.25, 7.114, 17.394], [2.247, 5.65, 21.621], [7.59, 7.06, 19.774], [9.378, 5.955, 15.952], [7.496, 2.796, 23.629], [7.498, 9.486, 22.097], [9.244, 3.124, 21.813], [9.245, 5.888, 19.454], [9.247, 8.37, 21.813], [0.497, 9.486, 22.098], [7.492, 0.354, 23.571], [2.203, 9.762, 17.954], [9.283, 0.728, 19.533], [0.523, 9.737, 19.912], [9.244, 1.65, 23.199], [5.746, 3.124, 21.815], [2.26, 0.65, 19.472], [5.749, 5.652, 21.623], [4.102, 4.509, 19.988], [3.974, 7.025, 19.512], [7.562, 8.511, 18.346], [5.733, 4.544, 17.918], [3.999, 0.351, 23.57], [2.25, 3.121, 21.81], [0.498, 2.794, 23.622], [0.487, 8.709, 18.082], [5.745, 0.401, 21.611], [3.998, 8.045, 23.627], [7.509, 4.523, 19.914], [2.248, 8.371, 21.812], [5.637, 1.948, 17.914], [5.75, 6.9, 23.209], [0.335, 9.455, 15.924], [3.965, 3.215, 18.369], [5.746, 1.646, 23.2], [5.559, 0.687, 15.108], [5.972, 7.309, 17.866], [0.49, 0.353, 23.569], [5.715, 0.613, 19.534], [9.225, 7.255, 17.654], [2.24, 6.024, 19.577], [2.083, 6.125, 14.539], [7.452, 1.767, 19.753], [0.526, 1.741, 19.741], [7.495, 5.604, 23.587], [9.247, 6.901, 23.209], [3.995, 2.793, 23.629], [3.998, 4.237, 22.104], [2.245, 0.398, 21.617], [0.525, 7.116, 19.443], [3.998, 5.603, 23.578], [9.231, 9.767, 18.116], [2.341, 5.565, 16.352], [0.434, 5.791, 12.002], [3.057, 2.978, 14.261], [9.163, 2.07, 17.958], [8.369, 1.496, 13.121], [0.624, 4.968, 16.362], [9.505, 5.002, 10.616], [5.177, 3.289, 13.784], [9.272, 7.743, 15.027], [0.38, 4.592, 19.912], [2.355, 1.122, 14.752], [6.128, 9.98, 17.727], [4.082, 8.528, 17.875], [5.745, 4.559, 15.652], [6.589, 0.295, 13.159], [0.506, 3.262, 18.114], [7.617, 5.485, 14.954], [3.176, 8.538, 14.761], [2.396, 4.656, 18.163], [7.168, 2.735, 16.197], [6.715, 0.9, 16.322]]}, "structure_after_r2SCAN": {"cell_angstrom": [10.5, 10.5, 29.0], "elements": "O O Si O O O O Si O O O Si O O O Si O Si Si O O O O O O O Si O Si Si O O O Si O O Si O Si O Si O O O O Si O O Si O Si O O O O Si O O Si O O Si Si O O Si Si O Si Si O O O Hf O Hf O Hf Hf Hf Hf Hf O O O O O Hf O O O O O O O Hf O Hf O Hf O Hf O O Hf O Hf O Hf O O O Hf O O O O Hf O O O O O Hf O Hf Hf O O O Hf O Hf O O O O Hf O Hf O O O O Ti Tb Tb O O O O O O O O O Tb Tb Tb Tb O O O O Ti", "tags": "011101100111100111110100110110010101000001100110000011000111101100001101111222121222221211121211222122211122121111222122121211211211111122222121111111111111111111111", "positions_angstrom": [[8.967, 6.445, 8.412], [10.105, 10.059, 13.441], [1.884, 2.608, 11.739], [4.92, 6.75, 10.033], [9.405, 0.626, 8.298], [7.836, 9.041, 12.883], [8.685, 6.583, 12.439], [9.169, 3.607, 6.543], [5.308, 5.463, 5.584], [4.881, 4.881, 11.839], [7.983, 10.177, 15.196], [7.594, 7.705, 12.062], [1.154, 7.705, 11.116], [7.286, 8.563, 8.175], [1.901, 3.538, 7.825], [9.742, 0.872, 12.37], [9.071, 0.312, 10.958], [2.044, 4.384, 9.149], [9.866, 10.302, 9.627], [3.086, 9.356, 9.957], [4.008, 9.13, 7.664], [3.627, 4.687, 9.343], [6.119, 5.39, 8.017], [0.86, 5.498, 9.085], [5.223, 10.643, 11.732], [3.731, 3.548, 15.738], [3.455, 10.267, 8.66], [7.441, 4.235, 12.024], [1.79, 9.172, 10.935], [6.698, 5.622, 6.465], [3.082, 10.198, 5.502], [0.883, 10.314, 10.142], [2.336, 0.606, 7.836], [9.211, 9.196, 14.666], [7.866, 4.524, 6.118], [0.612, 1.672, 12.071], [9.377, 0.523, 6.671], [7.292, 7.122, 6.109], [1.704, 3.716, 6.222], [3.676, 7.601, 5.369], [1.979, 0.696, 6.241], [2.142, 9.719, 12.422], [6.126, 7.116, 12.438], [3.804, 6.419, 7.549], [4.608, 0.813, 9.182], [3.252, 7.049, 14.05], [5.73, 2.555, 10.843], [8.884, 2.026, 6.218], [8.414, 7.812, 9.086], [9.402, 3.874, 8.128], [4.685, 5.792, 8.74], [0.396, 0.261, 6.093], [1.555, 3.637, 10.519], [2.254, 3.528, 13.009], [2.661, 4.949, 5.659], [9.754, 5.168, 9.033], [0.123, 4.007, 5.86], [9.906, 4.79, 13.531], [5.937, 3.655, 12.016], [3.597, 7.019, 12.458], [7.635, 7.735, 10.47], [7.172, 8.71, 6.541], [8.413, 5.071, 12.985], [3.242, 1.757, 11.378], [8.358, 9.813, 6.172], [4.127, 9.036, 6.048], [3.829, 6.07, 5.966], [2.122, 2.226, 5.665], [4.892, 6.484, 11.631], [4.697, 1.26, 10.743], [5.762, 9.239, 5.875], [9.681, 8.758, 9.228], [8.889, 4.487, 17.242], [7.514, 2.925, 17.867], [4.102, 6.081, 15.069], [4.02, 9.214, 21.643], [0.518, 5.333, 23.123], [2.267, 1.378, 22.746], [1.639, 9.7, 14.318], [7.515, 3.97, 21.653], [5.779, 5.694, 19.019], [2.268, 6.63, 22.751], [9.258, 5.38, 21.171], [7.52, 7.778, 23.178], [9.255, 0.13, 21.16], [0.517, 7.776, 23.173], [4.094, 9.471, 19.361], [0.517, 3.967, 21.648], [7.374, 9.416, 19.532], [2.414, 1.759, 17.524], [4.02, 1.524, 19.442], [5.77, 8.1, 21.362], [2.16, 6.779, 17.003], [2.266, 5.379, 21.167], [7.588, 6.782, 19.321], [9.413, 5.72, 15.547], [7.515, 2.525, 23.175], [7.517, 9.216, 21.643], [9.264, 2.854, 21.359], [9.288, 5.61, 19.022], [9.266, 8.1, 21.359], [0.516, 9.215, 21.644], [7.512, 0.083, 23.117], [2.178, 9.463, 17.489], [9.301, 0.47, 19.088], [0.534, 9.47, 19.485], [9.263, 1.379, 22.745], [5.766, 2.853, 21.361], [2.284, 0.357, 19.021], [5.769, 5.382, 21.169], [4.074, 4.262, 19.544], [3.998, 6.752, 18.988], [7.56, 8.226, 17.904], [5.765, 4.26, 17.541], [4.019, 0.08, 23.116], [2.269, 2.85, 21.356], [0.518, 2.523, 23.168], [0.465, 8.399, 17.706], [5.764, 0.13, 21.157], [4.018, 7.775, 23.173], [7.561, 4.253, 19.486], [2.268, 8.1, 21.359], [5.635, 1.661, 17.538], [5.769, 6.629, 22.756], [0.131, 9.146, 15.623], [3.99, 2.936, 17.953], [5.765, 1.376, 22.746], [5.338, 0.639, 14.778], [6.019, 6.98, 17.338], [0.509, 0.083, 23.116], [5.699, 0.296, 19.114], [9.295, 6.956, 17.303], [2.262, 5.735, 19.099], [1.781, 6.37, 14.187], [7.457, 1.481, 19.318], [0.544, 1.463, 19.25], [7.514, 5.333, 23.133], [9.266, 6.63, 22.755], [4.014, 2.522, 23.175], [4.018, 3.967, 21.65], [2.264, 0.128, 21.163], [0.548, 6.841, 19.11], [4.017, 5.332, 23.125], [9.204, 9.477, 17.725], [2.399, 5.245, 15.896], [0.7, 5.725, 11.878], [3.601, 2.103, 14.119], [9.158, 1.798, 17.511], [8.587, 1.705, 13.045], [0.662, 4.704, 15.864], [9.538, 4.994, 10.606], [5.621, 3.009, 13.478], [8.957, 7.593, 14.812], [0.418, 4.298, 19.406], [2.035, 0.906, 14.91], [6.087, 9.685, 17.292], [4.056, 8.22, 17.274], [5.774, 4.459, 15.314], [6.84, 0.454, 13.049], [0.54, 2.952, 17.562], [7.698, 5.18, 14.507], [3.254, 8.491, 14.775], [2.448, 4.379, 17.643], [7.094, 2.503, 15.831], [6.553, 0.729, 16.026]]}, "notes_on_the_results": {"known_limit": "Where our DFT code holds a lanthanide's 4f shell in the core, it uses pslibrary's PAW files with an added f projector. That projector was set by agreement with VASP, so a repeat in VASP isn't wholly independent. "}, "run_times": ["melt and quench of 2 cells with the learned potential PET-MAD, 64 runs (165 atoms): 2,053 to 5,616 s each on 4 vCPUs (AMD EPYC, Intel Xeon).", "r²SCAN relaxation in our DFT code, 128 runs (165 atoms): 130 to 933 s each on 16 vCPUs (AMD EPYC, Intel Xeon).", "HSE06 single point in our DFT code, 4 runs (165 atoms): 661 to 766 s each on 16 vCPUs (AMD EPYC)."]}